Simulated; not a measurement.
{"material": "amorphous Sc₀.₈Ti₀.₂O₁.₆ on InP", "family": "amorphous insulators on silicon, germanium and other cubic channels", "design": {"channel": "InP", "host": "Sc", "guest": "Ti", "share": 0.2, "nitrogen": 0}, "what": "one periodic stack of amorphous Sc₀.₈Ti₀.₂O₁.₆ and InP(001), with two interfaces", "formula": "In48Sc44Ti11O100P40", "method": "A stack is periodic, with two abrupt interfaces on InP(001), and has no native oxide, interlayer, hydrogen or fixed charge. Both of the channel's faces end in In. The insulator has just enough extra anions to take the electrons of the faces' cut bonds. The insulator was melted and quenched between the faces by the learned potential PET-MAD, with every mass set to 25 u, under restraints that keep the channel whole, its back bonds free of anions, the anions apart and the film unpolarised. Then r²SCAN relaxed it for up to about eight steps at one k-point, with the channel's inner planes held, and lined up the two sides by the potentials at their atoms. The insulator's edges are medians over 6 cells of the glass alone, which PET-MAD quenched and r²SCAN relaxed. They are from PBE0 with 1/ε∞ of exact exchange, in one snapshot of PET-MAD's zero-point and 300 K vibrations. The channel's edges are HSE06's at r²SCAN's lattice, with the valence edge raised as spin–orbit coupling raises r²SCAN's. The code is our DFT code, but for the channel's lattice and spin–orbit shift and the glass's ε∞, which are VASP's.", "check_against_measurements": {"summary": "This method failed its check, against internal photoemission from one group on 12 channels and photoemission from seven groups on silicon. Between channels, a change in the insulator's conduction edge over the channel's valence edge was 0.68 eV off (root mean square), where 0.5 was allowed and predicting no change gives 0.70. A change of insulator was 0.69 eV off for electrons, against 0.64, and 0.87 for holes, against 0.92. Without silica, both were about twice as far off as predicting no change. Against internal photoemission, the conduction edges of insulators other than silica lay 0.5 eV too low on silicon, on average, and 0.5 eV too high on germanium. Barriers for holes were 0.7 eV too high on average, and Al₂O₃'s and HfO₂'s on silicon 0.9 to 2.3 eV too high. Nine of the alloy channels weren't compared, SiGe among them. The channel's gap, which the barrier for electrons subtracts, is unchecked, as are the density, the permittivity and the bonds.", "properties": {}}, "caveats": ["The potential feels no long-range field, and it sets where the ions near the interface end up, and so the interface's dipole. Melting eight pairs again in r²SCAN moved their mean barriers by up to 0.7 eV, and the standard errors leave that out.", "A stack has a gap if r²SCAN gives it over 0.3 eV at its one k-point. The others are averaged in, and the mean is unsound if they are the majority.", "By our own rule, a cell is partly crystallised if its cations' strongest Bragg peak is over half a perfect crystal's. Glassy ones have 0.15 to 0.4 of it, and some lie between.", "The hybrid's gaps of these glasses can miss those of real films by about 2 eV either way. Silica's is 9.9 eV against a measured 8.9 (Afanas'ev and Stesmans, 2000)."], "this_stack": {"electron_barrier_ev": 2.483, "hole_barrier_ev": 1.725, "r2scan_gap_at_one_k_point_ev": 1.581}, "mean_of_all_stacks": {"electron_barrier_ev": 2.219, "hole_barrier_ev": 1.988, "percent_with_a_gap": 100.0}, "partly_crystallised": false, "strongest_bragg_peak_of_the_cations": 0.25, "mean_atom_of_the_channel_faces": {"bonds_to_insulator_anions": 2.312, "bonds_to_insulator_cations": 0.438, "bonds_along_the_face": 0.0, "share_with_under_four_bonds": 0.062}, "largest_force_left_ev_angstrom": 0.519, "quench_ps": 13.8, "structure_from_learned_potential": {"lattice_angstrom": [[11.81, 0.0, 0.0], [0.0, 11.81, 0.0], [0.0, 0.0, 32.463]], "sites_fractional": [["In", 0.0195, 0.9694, 0.4481], ["In", 0.2315, 0.2393, 0.4587], ["In", 0.9878, 0.4912, 0.4402], ["In", 0.2572, 0.7759, 0.4644], ["In", 0.5025, 0.9921, 0.461], ["In", 0.7272, 0.2115, 0.4604], ["In", 0.4668, 0.4655, 0.4612], ["In", 0.7679, 0.7663, 0.4591], ["P", 0.126, 0.3666, 0.4064], ["P", 0.3801, 0.1257, 0.4137], ["P", 0.1418, 0.8555, 0.4024], ["P", 0.369, 0.6209, 0.4162], ["P", 0.6235, 0.3654, 0.4179], ["P", 0.8725, 0.108, 0.4119], ["P", 0.623, 0.8667, 0.4132], ["P", 0.8689, 0.6354, 0.4066], ["In", 0.9917, 0.2403, 0.364], ["In", 0.2579, 0.0054, 0.3647], ["In", 0.0, 0.748, 0.3604], ["In", 0.2526, 0.5039, 0.3646], ["In", 0.4992, 0.2473, 0.3658], ["In", 0.7441, 0.9937, 0.3644], ["In", 0.4937, 0.742, 0.3666], ["In", 0.7431, 0.4945, 0.3652], ["P", 0.125, 0.125, 0.3183], ["P", 0.375, 0.375, 0.3183], ["P", 0.125, 0.625, 0.3183], ["P", 0.375, 0.875, 0.3183], ["P", 0.625, 0.125, 0.3183], ["P", 0.875, 0.375, 0.3183], ["P", 0.625, 0.625, 0.3183], ["P", 0.875, 0.875, 0.3183], ["In", 0.0, 0.0, 0.2728], ["In", 0.25, 0.25, 0.2728], ["In", 0.0, 0.5, 0.2728], ["In", 0.25, 0.75, 0.2728], ["In", 0.5, 0.0, 0.2728], ["In", 0.75, 0.25, 0.2728], ["In", 0.5, 0.5, 0.2728], ["In", 0.75, 0.75, 0.2728], ["P", 0.125, 0.375, 0.2274], ["P", 0.375, 0.125, 0.2274], ["P", 0.125, 0.875, 0.2274], ["P", 0.375, 0.625, 0.2274], ["P", 0.625, 0.375, 0.2274], ["P", 0.875, 0.125, 0.2274], ["P", 0.625, 0.875, 0.2274], ["P", 0.875, 0.625, 0.2274], ["In", 0.0, 0.25, 0.1819], ["In", 0.25, 0.0, 0.1819], ["In", 0.0, 0.75, 0.1819], ["In", 0.25, 0.5, 0.1819], ["In", 0.5, 0.25, 0.1819], ["In", 0.75, 0.0, 0.1819], ["In", 0.5, 0.75, 0.1819], ["In", 0.75, 0.5, 0.1819], ["P", 0.125, 0.125, 0.1364], ["P", 0.375, 0.375, 0.1364], ["P", 0.125, 0.625, 0.1364], ["P", 0.375, 0.875, 0.1364], ["P", 0.625, 0.125, 0.1364], ["P", 0.875, 0.375, 0.1364], ["P", 0.625, 0.625, 0.1364], ["P", 0.875, 0.875, 0.1364], ["In", 0.0045, 0.9952, 0.0903], ["In", 0.2541, 0.2493, 0.0903], ["In", 0.9942, 0.5058, 0.0878], ["In", 0.2557, 0.7458, 0.0914], ["In", 0.505, 0.9971, 0.0891], ["In", 0.7531, 0.2505, 0.0897], ["In", 0.5016, 0.4986, 0.0893], ["In", 0.7553, 0.7516, 0.0882], ["P", 0.1289, 0.3784, 0.0452], ["P", 0.3846, 0.1285, 0.0433], ["P", 0.1394, 0.8736, 0.0463], ["P", 0.3802, 0.629, 0.0416], ["P", 0.6369, 0.3848, 0.0439], ["P", 0.8829, 0.1244, 0.0456], ["P", 0.6374, 0.8808, 0.0401], ["P", 0.8864, 0.6441, 0.037], ["In", 0.0286, 0.2314, 0.0021], ["In", 0.2591, 0.0018, 0.9993], ["In", 0.0415, 0.7556, 0.9903], ["In", 0.2336, 0.519, 0.9998], ["In", 0.5289, 0.2412, 0.0016], ["In", 0.7669, 0.0118, 0.9935], ["In", 0.5263, 0.7391, 0.9973], ["In", 0.7495, 0.5207, 0.9934], ["O", 0.3517, 0.3531, 0.4879], ["O", 0.4372, 0.3872, 0.7969], ["O", 0.9947, 0.0158, 0.5415], ["O", 0.2658, 0.223, 0.603], ["Sc", 0.7978, 0.4651, 0.7223], ["Sc", 0.0252, 0.0398, 0.9294], ["O", 0.6882, 0.7682, 0.7647], ["O", 0.528, 0.1134, 0.5971], ["O", 0.0816, 0.8764, 0.9453], ["O", 0.5668, 0.2489, 0.7389], ["O", 0.177, 0.0303, 0.8921], ["O", 0.1412, 0.6319, 0.9617], ["Sc", 0.3864, 0.386, 0.9088], ["O", 0.3588, 0.9093, 0.8662], ["O", 0.6166, 0.6125, 0.9678], ["O", 0.6602, 0.73, 0.6363], ["O", 0.4629, 0.6868, 0.5813], ["O", 0.301, 0.4986, 0.8692], ["Sc", 0.9375, 0.0258, 0.6037], ["O", 0.3578, 0.9158, 0.49], ["O", 0.7607, 0.4655, 0.8356], ["Sc", 0.6354, 0.1855, 0.9164], ["O", 0.9219, 0.4572, 0.496], ["O", 0.5677, 0.9689, 0.7873], ["Sc", 0.3104, 0.7711, 0.8268], ["O", 0.5133, 0.5521, 0.515], ["Sc", 0.1965, 0.0112, 0.5198], ["O", 0.6482, 0.1298, 0.9745], ["O", 0.8315, 0.5912, 0.765], ["O", 0.3222, 0.2627, 0.874], ["Sc", 0.3921, 0.0277, 0.7827], ["Sc", 0.1654, 0.5513, 0.9031], ["O", 0.9051, 0.7603, 0.8743], ["O", 0.6892, 0.5921, 0.6955], ["Sc", 0.423, 0.3093, 0.7235], ["O", 0.881, 0.8844, 0.4866], ["Sc", 0.5196, 0.075, 0.6593], ["Ti", 0.8501, 0.5585, 0.5383], ["O", 0.3989, 0.8403, 0.7787], ["O", 0.0404, 0.2918, 0.6024], ["O", 0.2489, 0.9715, 0.7298], ["O", 0.0099, 0.857, 0.6038], ["Ti", 0.1396, 0.2054, 0.6323], ["O", 0.646, 0.0697, 0.4952], ["Sc", 0.8422, 0.8512, 0.7668], ["O", 0.8768, 0.9634, 0.6573], ["Sc", 0.6043, 0.653, 0.9026], ["Sc", 0.8281, 0.9359, 0.8782], ["O", 0.5378, 0.4983, 0.8845], ["O", 0.3865, 0.4813, 0.7189], ["O", 0.3059, 0.6145, 0.7952], ["Sc", 0.316, 0.2709, 0.811], ["Sc", 0.1965, 0.9029, 0.6357], ["O", 0.9579, 0.4177, 0.7417], ["Sc", 0.6683, 0.7769, 0.6999], ["O", 0.1451, 0.5864, 0.7359], ["O", 0.8873, 0.4089, 0.9818], ["O", 0.8446, 0.7944, 0.705], ["O", 0.1982, 0.3766, 0.7733], ["Ti", 0.9421, 0.8156, 0.6615], ["Sc", 0.4031, 0.8628, 0.7127], ["O", 0.3286, 0.8096, 0.658], ["O", 0.4055, 0.2078, 0.6763], ["O", 0.6989, 0.6728, 0.8448], ["Sc", 0.3701, 0.5722, 0.5495], ["Sc", 0.9704, 0.3181, 0.5304], ["O", 0.8626, 0.1705, 0.6337], ["Ti", 0.6812, 0.4173, 0.881], ["Ti", 0.8237, 0.0958, 0.6851], ["O", 0.9923, 0.4809, 0.9039], ["O", 0.5479, 0.6137, 0.7873], ["O", 0.3135, 0.1301, 0.5325], ["Sc", 0.2194, 0.8706, 0.9114], ["O", 0.081, 0.8386, 0.6842], ["O", 0.4596, 0.7073, 0.8535], ["O", 0.7299, 0.0788, 0.8843], ["O", 0.7098, 0.1638, 0.7927], ["O", 0.1646, 0.8708, 0.8112], ["O", 0.7523, 0.5444, 0.9125], ["Sc", 0.359, 0.0773, 0.5899], ["O", 0.3007, 0.7007, 0.52], ["Ti", 0.7048, 0.5848, 0.7975], ["Sc", 0.9998, 0.8294, 0.5415], ["O", 0.764, 0.3187, 0.9151], ["O", 0.7808, 0.0037, 0.7345], ["Sc", 0.5674, 0.7994, 0.8085], ["Sc", 0.6086, 0.992, 0.5617], ["O", 0.1256, 0.0988, 0.9781], ["Sc", 0.8753, 0.5926, 0.872], ["Sc", 0.8836, 0.3363, 0.6225], ["Sc", 0.4889, 0.7826, 0.6346], ["O", 0.9956, 0.9758, 0.7688], ["O", 0.5303, 0.7906, 0.9348], ["O", 0.1193, 0.8577, 0.4993], ["O", 0.5002, 0.065, 0.8983], ["Sc", 0.0432, 0.7591, 0.8388], ["O", 0.1582, 0.208, 0.6911], ["O", 0.952, 0.6646, 0.5419], ["O", 0.476, 0.9138, 0.5931], ["O", 0.4749, 0.1532, 0.8143], ["O", 0.288, 0.4511, 0.5713], ["O", 0.8529, 0.2082, 0.5073], ["O", 0.9776, 0.0026, 0.8675], ["Sc", 0.3964, 0.8304, 0.5462], ["O", 0.3215, 0.1945, 0.7513], ["O", 0.3125, 0.0319, 0.6504], ["O", 0.4982, 0.715, 0.704], ["O", 0.8724, 0.4139, 0.5687], ["O", 0.187, 0.7234, 0.8759], ["O", 0.128, 0.297, 0.5125], ["O", 0.4525, 0.0348, 0.7222], ["O", 0.8111, 0.4498, 0.6581], ["Sc", 0.5352, 0.5667, 0.7282], ["Sc", 0.3291, 0.096, 0.8776], ["O", 0.258, 0.9281, 0.5736], ["Sc", 0.0518, 0.2773, 0.7464], ["O", 0.0229, 0.1823, 0.7961], ["O", 0.3421, 0.9276, 0.9486], ["O", 0.6706, 0.1218, 0.6812], ["Sc", 0.8382, 0.0376, 0.5164], ["O", 0.263, 0.4451, 0.9439], ["O", 0.8008, 0.9539, 0.8155], ["O", 0.1418, 0.0851, 0.4676], ["Sc", 0.8714, 0.098, 0.7806], ["Ti", 0.2609, 0.5128, 0.7558], ["Ti", 0.2918, 0.1108, 0.7024], ["O", 0.9044, 0.1857, 0.7216], ["O", 0.6624, 0.4475, 0.7606], ["O", 0.6031, 0.8895, 0.8637], ["O", 0.6106, 0.2898, 0.8607], ["O", 0.9932, 0.7539, 0.7758], ["O", 0.5751, 0.8362, 0.5273], ["O", 0.7757, 0.9962, 0.5696], ["O", 0.984, 0.2301, 0.9377], ["Sc", 0.0983, 0.0396, 0.8259], ["Sc", 0.4293, 0.5442, 0.8327], ["O", 0.7451, 0.6394, 0.5029], ["O", 0.0975, 0.0608, 0.6244], ["O", 0.7322, 0.5848, 0.58], ["Sc", 0.624, 0.0841, 0.744], ["Sc", 0.6246, 0.0602, 0.8366], ["Ti", 0.4861, 0.9082, 0.9001], ["Sc", 0.2719, 0.3075, 0.5455], ["Ti", 0.7601, 0.606, 0.6381], ["Sc", 0.6119, 0.6695, 0.5438], ["O", 0.0161, 0.5912, 0.8318], ["O", 0.8935, 0.6728, 0.6394], ["O", 0.5559, 0.9039, 0.6756], ["O", 0.8654, 0.9728, 0.9431], ["Sc", 0.0019, 0.5748, 0.7708], ["O", 0.2606, 0.0983, 0.8199], ["Ti", 0.9108, 0.3641, 0.9308], ["Sc", 0.5951, 0.302, 0.7965], ["Sc", 0.1069, 0.8707, 0.7492], ["O", 0.5038, 0.2975, 0.9419]]}, "structure_after_r2scan": {"lattice_angstrom": [[11.81, 0.0, 0.0], [0.0, 11.81, 0.0], [0.0, 0.0, 32.463]], "sites_fractional": [["In", 0.0057, 0.974, 0.4472], ["In", 0.2316, 0.2319, 0.4654], ["In", 0.988, 0.4959, 0.4391], ["In", 0.2408, 0.7868, 0.4643], ["In", 0.4971, 0.9859, 0.4583], ["In", 0.7075, 0.2138, 0.4574], ["In", 0.4531, 0.4709, 0.4626], ["In", 0.7588, 0.7639, 0.458], ["P", 0.127, 0.3634, 0.4098], ["P", 0.3763, 0.1267, 0.4148], ["P", 0.1327, 0.8624, 0.4024], ["P", 0.3592, 0.6246, 0.4166], ["P", 0.611, 0.3719, 0.4177], ["P", 0.8615, 0.1126, 0.4118], ["P", 0.6191, 0.8644, 0.4114], ["P", 0.8667, 0.6381, 0.4061], ["In", 0.992, 0.2418, 0.365], ["In", 0.2572, 0.0064, 0.3648], ["In", 0.999, 0.7475, 0.3598], ["In", 0.2491, 0.5005, 0.3653], ["In", 0.4954, 0.2466, 0.3657], ["In", 0.7423, 0.9921, 0.3637], ["In", 0.489, 0.7374, 0.3664], ["In", 0.7415, 0.4938, 0.3652], ["P", 0.125, 0.125, 0.3183], ["P", 0.375, 0.375, 0.3183], ["P", 0.125, 0.625, 0.3183], ["P", 0.375, 0.875, 0.3183], ["P", 0.625, 0.125, 0.3183], ["P", 0.875, 0.375, 0.3183], ["P", 0.625, 0.625, 0.3183], ["P", 0.875, 0.875, 0.3183], ["In", 0.0, 0.0, 0.2728], ["In", 0.25, 0.25, 0.2728], ["In", 0.0, 0.5, 0.2728], ["In", 0.25, 0.75, 0.2728], ["In", 0.5, 0.0, 0.2728], ["In", 0.75, 0.25, 0.2728], ["In", 0.5, 0.5, 0.2728], ["In", 0.75, 0.75, 0.2728], ["P", 0.125, 0.375, 0.2274], ["P", 0.375, 0.125, 0.2274], ["P", 0.125, 0.875, 0.2274], ["P", 0.375, 0.625, 0.2274], ["P", 0.625, 0.375, 0.2274], ["P", 0.875, 0.125, 0.2274], ["P", 0.625, 0.875, 0.2274], ["P", 0.875, 0.625, 0.2274], ["In", 0.0, 0.25, 0.1819], ["In", 0.25, 0.0, 0.1819], ["In", 0.0, 0.75, 0.1819], ["In", 0.25, 0.5, 0.1819], ["In", 0.5, 0.25, 0.1819], ["In", 0.75, 0.0, 0.1819], ["In", 0.5, 0.75, 0.1819], ["In", 0.75, 0.5, 0.1819], ["P", 0.125, 0.125, 0.1364], ["P", 0.375, 0.375, 0.1364], ["P", 0.125, 0.625, 0.1364], ["P", 0.375, 0.875, 0.1364], ["P", 0.625, 0.125, 0.1364], ["P", 0.875, 0.375, 0.1364], ["P", 0.625, 0.625, 0.1364], ["P", 0.875, 0.875, 0.1364], ["In", 0.9981, 0.0009, 0.0908], ["In", 0.2509, 0.2516, 0.0904], ["In", 0.9889, 0.5097, 0.0877], ["In", 0.2537, 0.7463, 0.0922], ["In", 0.5026, 0.0006, 0.0885], ["In", 0.746, 0.2564, 0.0897], ["In", 0.4984, 0.5031, 0.0887], ["In", 0.7488, 0.7558, 0.087], ["P", 0.1256, 0.3838, 0.0466], ["P", 0.3786, 0.1308, 0.0432], ["P", 0.1301, 0.8732, 0.0506], ["P", 0.3772, 0.6356, 0.0419], ["P", 0.6328, 0.3911, 0.0426], ["P", 0.8732, 0.1286, 0.0469], ["P", 0.6291, 0.885, 0.0387], ["P", 0.8768, 0.6442, 0.0361], ["In", 0.0157, 0.2419, 0.0054], ["In", 0.2484, 0.9971, 0.0033], ["In", 0.0346, 0.7577, 0.9945], ["In", 0.2298, 0.5257, 0.0018], ["In", 0.5227, 0.2459, 0.002], ["In", 0.7608, 0.0178, 0.9931], ["In", 0.4945, 0.7673, 0.9926], ["In", 0.7351, 0.5298, 0.9898], ["O", 0.3365, 0.3646, 0.4921], ["O", 0.4255, 0.4028, 0.802], ["O", 0.9723, 0.0306, 0.54], ["O", 0.2538, 0.232, 0.6021], ["Sc", 0.7866, 0.4785, 0.7233], ["Sc", 0.0325, 0.0446, 0.9361], ["O", 0.6768, 0.7959, 0.7622], ["O", 0.5078, 0.123, 0.5951], ["O", 0.0754, 0.8787, 0.9504], ["O", 0.5423, 0.2655, 0.7395], ["O", 0.1942, 0.0378, 0.9122], ["O", 0.1396, 0.6412, 0.9639], ["Sc", 0.3765, 0.393, 0.9106], ["O", 0.3403, 0.9144, 0.8708], ["O", 0.5903, 0.6237, 0.9693], ["O", 0.6348, 0.7307, 0.6357], ["O", 0.4419, 0.6972, 0.58], ["O", 0.2944, 0.5128, 0.8728], ["Sc", 0.914, 0.0388, 0.6011], ["O", 0.3587, 0.9112, 0.4873], ["O", 0.7569, 0.4649, 0.8402], ["Sc", 0.62, 0.1818, 0.9163], ["O", 0.8978, 0.4654, 0.4917], ["O", 0.5577, 0.9893, 0.7837], ["Sc", 0.2947, 0.7866, 0.8289], ["O", 0.4981, 0.5588, 0.5161], ["Sc", 0.148, 0.0303, 0.5252], ["O", 0.6406, 0.1345, 0.9748], ["O", 0.8152, 0.6026, 0.768], ["O", 0.3135, 0.2685, 0.8761], ["Sc", 0.3832, 0.0443, 0.7834], ["Sc", 0.1565, 0.5603, 0.9064], ["O", 0.8926, 0.7748, 0.8789], ["O", 0.6756, 0.6031, 0.6972], ["Sc", 0.3965, 0.3223, 0.7245], ["O", 0.8648, 0.8851, 0.4876], ["Sc", 0.5003, 0.0891, 0.6569], ["Ti", 0.8355, 0.5628, 0.5373], ["O", 0.3866, 0.8581, 0.781], ["O", 0.04, 0.3179, 0.6219], ["O", 0.2346, 0.9749, 0.7287], ["O", 0.9783, 0.8679, 0.6012], ["Ti", 0.135, 0.2096, 0.6365], ["O", 0.63, 0.0707, 0.4948], ["Sc", 0.8291, 0.8721, 0.7643], ["O", 0.8598, 0.9804, 0.6562], ["Sc", 0.6017, 0.6558, 0.907], ["Sc", 0.8369, 0.9484, 0.8805], ["O", 0.5313, 0.5038, 0.8861], ["O", 0.3765, 0.4986, 0.7219], ["O", 0.3014, 0.6282, 0.7983], ["Sc", 0.3108, 0.2777, 0.8142], ["Sc", 0.1814, 0.9165, 0.6348], ["O", 0.9494, 0.4389, 0.7421], ["Sc", 0.6528, 0.7887, 0.6986], ["O", 0.1348, 0.6194, 0.7407], ["O", 0.8789, 0.4098, 0.9837], ["O", 0.8292, 0.8123, 0.7035], ["O", 0.1927, 0.3939, 0.7699], ["Ti", 0.9231, 0.8299, 0.6584], ["Sc", 0.3907, 0.8737, 0.713], ["O", 0.3146, 0.8242, 0.6585], ["O", 0.3886, 0.2191, 0.6776], ["O", 0.7029, 0.6696, 0.8499], ["Sc", 0.351, 0.5806, 0.5483], ["Sc", 0.9425, 0.3258, 0.5224], ["O", 0.8425, 0.1847, 0.6289], ["Ti", 0.6725, 0.4154, 0.8841], ["Ti", 0.8068, 0.1143, 0.6814], ["O", 0.9842, 0.4904, 0.9068], ["O", 0.546, 0.6266, 0.7916], ["O", 0.2842, 0.1411, 0.5294], ["Sc", 0.2198, 0.8658, 0.9197], ["O", 0.0632, 0.8489, 0.6808], ["O", 0.4536, 0.7293, 0.857], ["O", 0.7243, 0.0812, 0.8851], ["O", 0.7018, 0.1826, 0.7889], ["O", 0.1528, 0.8757, 0.8073], ["O", 0.7451, 0.5481, 0.9195], ["Sc", 0.34, 0.0863, 0.5858], ["O", 0.2777, 0.7079, 0.5195], ["Ti", 0.6986, 0.5809, 0.8033], ["Sc", 0.9752, 0.8331, 0.5393], ["O", 0.7562, 0.3207, 0.9177], ["O", 0.769, 0.0258, 0.7316], ["Sc", 0.5507, 0.813, 0.8024], ["Sc", 0.5897, 0.9997, 0.5586], ["O", 0.1074, 0.0963, 0.9891], ["Sc", 0.866, 0.6051, 0.8762], ["Sc", 0.8775, 0.3502, 0.6235], ["Sc", 0.4696, 0.7969, 0.6317], ["O", 0.9884, 0.9898, 0.7641], ["O", 0.5503, 0.8121, 0.9317], ["O", 0.1019, 0.8718, 0.5012], ["O", 0.4911, 0.0576, 0.8989], ["Sc", 0.0299, 0.7818, 0.8425], ["O", 0.148, 0.2129, 0.6952], ["O", 0.9392, 0.6673, 0.5409], ["O", 0.4518, 0.9259, 0.591], ["O", 0.4607, 0.1723, 0.8137], ["O", 0.2676, 0.4661, 0.5741], ["O", 0.8259, 0.2121, 0.5053], ["O", 0.9984, 0.9887, 0.8662], ["Sc", 0.3754, 0.8379, 0.544], ["O", 0.3053, 0.1987, 0.754], ["O", 0.2887, 0.0491, 0.6491], ["O", 0.4871, 0.7296, 0.7115], ["O", 0.872, 0.4183, 0.5674], ["O", 0.1738, 0.7358, 0.8774], ["O", 0.1049, 0.3009, 0.5161], ["O", 0.4359, 0.0459, 0.7206], ["O", 0.7959, 0.4607, 0.6589], ["Sc", 0.5278, 0.578, 0.7319], ["Sc", 0.3227, 0.0983, 0.8815], ["O", 0.236, 0.9394, 0.5732], ["Sc", 0.0458, 0.2978, 0.744], ["O", 0.0138, 0.1974, 0.7919], ["O", 0.3382, 0.8824, 0.9638], ["O", 0.6514, 0.1379, 0.6786], ["Sc", 0.8137, 0.0411, 0.5132], ["O", 0.2525, 0.4495, 0.9459], ["O", 0.8007, 0.9833, 0.8146], ["O", 0.1216, 0.0918, 0.4687], ["Sc", 0.8629, 0.1205, 0.774], ["Ti", 0.2503, 0.5355, 0.7571], ["Ti", 0.2791, 0.1149, 0.7042], ["O", 0.8898, 0.2084, 0.7167], ["O", 0.654, 0.4553, 0.7637], ["O", 0.604, 0.8981, 0.8543], ["O", 0.6039, 0.2921, 0.8617], ["O", 0.9708, 0.7715, 0.7775], ["O", 0.5631, 0.8424, 0.5289], ["O", 0.7561, 0.0034, 0.5677], ["O", 0.9838, 0.2371, 0.9401], ["Sc", 0.086, 0.0455, 0.817], ["Sc", 0.4214, 0.5589, 0.8366], ["O", 0.7297, 0.6463, 0.5039], ["O", 0.0759, 0.0729, 0.6216], ["O", 0.7197, 0.5862, 0.5799], ["Sc", 0.609, 0.104, 0.7407], ["Sc", 0.6446, 0.0638, 0.8317], ["Ti", 0.4903, 0.9, 0.8912], ["Sc", 0.2485, 0.3239, 0.5482], ["Ti", 0.7417, 0.6113, 0.638], ["Sc", 0.5963, 0.6757, 0.5448], ["O", 0.9987, 0.6111, 0.8341], ["O", 0.8712, 0.6846, 0.6398], ["O", 0.5389, 0.9146, 0.6734], ["O", 0.8648, 0.9854, 0.9428], ["Sc", 0.9869, 0.5955, 0.7734], ["O", 0.2481, 0.1003, 0.8238], ["Ti", 0.905, 0.3681, 0.9327], ["Sc", 0.5773, 0.3113, 0.7978], ["Sc", 0.0919, 0.8701, 0.7464], ["O", 0.4949, 0.2991, 0.9419]]}, "definitions": "The barrier for holes is the channel's valence edge less the insulator's, and that for electrons is the insulator's conduction edge less the channel's. By our own rule, the glass's valence edge passes over one filled level for every 20 anions, which in oxides usually puts it 0.2 to 0.7 eV under the highest, and with nitrogen can put it further. Its conduction edge passes over up to as many empty levels that are spread over fewer than ten atoms.", "run_times": ["r²SCAN and HSE06 on the channel's crystal in our DFT code (8 atoms): 28 s on 16 vCPUs (AMD EPYC).", "melt, quench and vibrations of the glass with PET-MAD, 6 runs (104 atoms): 1,713 to 5,032 s each on 4 vCPUs (AMD EPYC).", "r²SCAN relaxation of the glass in our DFT code, 6 runs (104 atoms): 136 to 363 s each on 16 vCPUs (AMD EPYC).", "levels of the glass in our DFT code, once with HSE06 and twice with dielectric-dependent PBE0, 6 runs (104 atoms): 237 to 515 s each on 16 vCPUs (AMD EPYC, Intel Xeon).", "melt and quench of the insulator on the channel with PET-MAD, 10 runs (243 atoms): 676 to 1,397 s each on 16 vCPUs (AMD EPYC, Intel Xeon).", "r²SCAN relaxation of the stack in our DFT code, 10 runs (243 atoms): 240 to 429 s each on 16 vCPUs (AMD EPYC, Intel Xeon)."]}